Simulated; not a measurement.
{"formula": "Mo2Se3S", "space_group": "P3m1", "property": "point defect", "of": {"defect": "N on Se's site", "site": ["Se", "1b", "1/3", "2/3", 0.8699]}, "method": {"name": "r²SCAN+rVV10 supercell at one k-point, searched from several starting structures in PBEsol, corrected for its size, and set against HSE06's band edges", "program": "VASP 6.6.1, with our DFT code for the band edges and the permittivity, and pydefect 0.10.1 for the correction", "known_error": "Twenty-four acceptors' levels were 0.26 eV from measured ones on average, and mostly too deep; formation energies were 0.5 eV off for Schottky and Frenkel pairs, nearly all in halides, and a like calculation of neutral oxygen vacancies was 0.8 eV off."}, "notes": ["N₂ is taken as no richer than at 1000 K and 1 bar, and all else is at 0 K."], "caution": "Some of these results are doubtful; see the notes after them.", "structure": {"cell": {"a": 3.271, "c": 12.923}, "sites": [["Mo", "1a", 0, 0, 0], ["Mo", "1b", "1/3", "2/3", 0.4902], ["Se", "1a", 0, 0, 0.361], ["Se", "1a", 0, 0, 0.6193], ["Se", "1b", "1/3", "2/3", 0.8699], ["S", "1b", "1/3", "2/3", 0.117]], "relaxed_in": "r²SCAN+rVV10", "starting_structure": "a calculated one from the Open Quantum Materials Database"}, "values": {"host_band_gap_eV": 1.22, "stable_charges": [0, -1], "transition_levels": [{"charges": "0/-1", "above_valence_band_eV": 0.22, "below_conduction_band_eV": 0.99, "kind": "probably a shallow acceptor"}], "formation_energy_with_fermi_level_at_valence_band_top_eV": {"0": 1.53, "-1": 1.76}, "formation_energy_with_fermi_level_in_mid_gap_eV": 1.15, "growth_for_these_energies": {"favours_the_defect": "most", "chemical_potentials_from_elements_at_0_K_eV": {"N": -1.03, "Se": -1.02}, "in_equilibrium_with": ["the phases into which the crystal would decompose, in its place", "N₂ gas at 1000 K and 1 bar", "solid Mo₃Se₄S₂ from our own calculations", "solid Mo₅N₆ (structure by analogy)"]}, "unpaired_electrons": {"0": 1, "-1": 0}}, "ground_state": {"method": "r²SCAN+rVV10", "program": "our DFT code", "energy_above_hull_meV_per_atom": 7, "magnetic_order": "none"}, "notes_on_the_results": {"notes": ["Charges from +1 to −1 were calculated, in a supercell of 54 atoms whose images lie 9.8 Å apart. There, at one mean-value k-point, away from Γ, VASP relaxed eight defect structures with PBEsol, and then, with r²SCAN+rVV10, the best at each charge that the defect held. A relaxation stops, often at its first step in the second functional, once it is predicted to gain under 4 meV more in the first or 8 meV in the second, and that gain is counted. One that runs out of steps may have up to 50 meV left. The size correction (after Kumagai and Oba) uses a static permittivity of 6.6 to 16.1 by axis. Of three sites it is on the one that is lowest at a charge of −1, by 0.07 and 0.10 eV in PBEsol. Its other charges were started only there, and on another site its levels may differ.", "Aligned by the mean electrostatic potential, HSE06's valence-band top lies 0.23 eV below r²SCAN+rVV10's, and its conduction-band bottom 0.12 eV above r²SCAN+rVV10's, whose gap is 0.86 eV with the supercell's settings. Unless it is said below, a deep level stays put while those edges move, so its depth changes by that edge's shift.", "At a charge of 0 the hole has a wide orbital made of the band's own states, so that hole's energy is counted from the valence-band top, and moves with it from r²SCAN to HSE06.", "At a charge of −1, it has 3 Mo at 2.02 Å, where Se had 3 Mo at 2.53 Å, and lies 0.7 Å off the site. At a charge of 0, with one unpaired electron and 59% of the atoms' spin on three Mo and one N, it has 3 Mo at 2.01 Å, where Se had 3 Mo at 2.53 Å, and lies 0.7 Å off the site.", "These energies put the crystal 7 meV per atom above its competing phases of other formulas, which is within the functional's error, so it is taken as level with them, which narrows the chemical potentials' range or fixes them.", "The following capture's numbers are only for information, and aren't settled, since a carrier has a wide orbital, which so small a cell confines. At a charge of 0 the defect can capture an electron from the conduction-band bottom, which frees 0.99 eV. The atoms then move, by 0.4 amu^½ Å in mass-weighted distance, and give 0.03 eV to phonons, so the emission peaks at 0.97 eV. They relax too little within the cell for the phonons' energy to be told from noise, but by a classical estimate the band is 0.09 eV wide at half its height at 300 K. As it came, that energy is 50 meV, for a Huang–Rhys factor of 0.6, which is only for information. The two states' parabolas cross 8.5 eV up, which is the classical barrier to capture without light. Any error in HSE06's gap passes into these energies.", "These further numbers aren't settled. At a charge of 0 the search for a trapped hole found one that is bound by 0.39 eV, but only 14% of it lies on its leading atom. The distortion that traps the hole costs 0.06 eV, so that its light would peak at 0.76 eV.", "The level (0/−1) is probably shallow, since nearly all of its depth is the correction for the cell's size. Only the nearest neighbours are listed, so longer bonds may be left out.", "The remaining notes are on the crystal's structure and ground state.", "At its size, the gap in r²SCAN+rVV10 is typically 20 to 40% too narrow, by our tests, and can be under half the real one."]}, "run_times": {"this_property": ["Our DFT code, r²SCAN single point, 2 runs (6 atoms): 4 s (98 k-points) and 7 s (432 k-points) on 4 vCPUs (AMD EPYC).", "Our DFT code, r²SCAN single point with band energies, 3 runs (6 atoms, 225 k-points): from 5 s (bands at 12 k-points) to 13 s (bands at 123 k-points) on 4 vCPUs (AMD EPYC), summing to 27 s.", "Our DFT code, HSE06 single point with band energies (6 atoms, 144 k-points, bands at 2 k-points): 42 s on 16 vCPUs (AMD EPYC).", "Our DFT code, HSE06 single point (6 atoms, 144 k-points): 31 s on 16 vCPUs (AMD EPYC).", "Our DFT code, r²SCAN DFPT Γ-point phonons, permittivity and Born charges with their ground state (6 atoms, 225 k-points, 225-point k-mesh for the density and further k-points of its own for the field's response): 28 s on 16 vCPUs (AMD EPYC).", "pydefect, finite-size charge corrections, 13 runs: 2 to 3 s each on 4 vCPUs (AMD EPYC), summing to 30 s.", "Its runs, timed or not, include those on the perfect crystal, and any on an element, but not those behind its hull of competing phases."]}}